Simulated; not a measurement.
{"material": "amorphous SiO₂/largely crystalline HfO₂ with an oxide layer of Be", "family": "dipole layers between amorphous silica and largely crystalline hafnia", "design": {"dopant": "Be", "codopant": null, "share": 50}, "added_cations_1e14_per_cm2": {"Be": 7.26}, "method": "Learned potentials made this structure. NEP89 quenched the two films, and PET-MAD relaxed them, and then, with every mass set to 25 u, melted the middle of the stack at 5000 K, held it at 3200 K for 4.5 ps, cooled it to 1400 K in 9 ps and then to 100 K, and relaxed it. r²SCAN at 500 eV (PAW, Γ point, dipole correction) then relaxed it for up to 12 steps, towards 0.12 eV/Å. Atoms tagged 0 stayed where the potentials put them, and those tagged 2 moved as one body. The undoped stacks' and crystalline oxides' values were calculated beforehand in the DFT code, with the same PAW files. A threshold shift is the vacuum step of a blank, which is the same stack with a layer of HfO₂, less this stack's.", "check_against_measurements": "This method missed its check: for six elements, differences between mean shifts were 0.32 V off, where 0.25 was allowed and predicting no change gives 0.44. That supports a large change's direction, and not its size. The other quantities are unchecked. No measured shift was compared for Be.", "limits": "There is no silicon channel, gate metal or fixed charge, and the layer was put at the interface by hand. The potentials have no explicit long-range electrostatics. PET-MAD's energies favour large dipoles more than r²SCAN's do, so it probably exaggerates differences between layers. The slab's free faces can set its gap. The melt's height is fixed by an assumed volume for each oxide, which the added thickness mostly repeats.", "note": "This is one small glass. Its step scatters from glass to glass by 0.6 to 1.2 V, depending on the layer, so only the mean of many is a prediction. A state's shares are as the DFT code divides it among the atoms, and another division would give other shares.", "zero_of_the_shifts": "The blank only adds HfO₂ to HfO₂, which should shift nothing, yet its vacuum step lies 0.26 ± 0.05 V from that of the stack with no layer, for an unknown cause. So the zero of these shifts is unsure by about that much, and those from the blank were mostly more negative than the measured ones.", "threshold_shift_of_all_cells_V": {"mean": 0.151, "standard_error": 0.078, "cells": 127, "mean_from_the_stack_with_no_layer": 0.411}, "r2SCAN": {"vacuum_step_hafnia_less_silica_eV": -0.831, "slab_gap_eV": 4.25, "highest_filled_state_shares": {"Si": 0.0, "O": 0.95, "Hf": 0.05, "Be": 0.0}, "lowest_empty_state_shares": {"Si": 0.02, "O": 0.37, "Hf": 0.56, "Be": 0.05}, "threshold_shift_V": 0.21, "largest_force_left_eV_per_angstrom": 0.071, "dopants": {"Be": {"effective_coordination_number": 2.92, "oxygen_bond_angstrom": 1.551, "share_of_its_oxygens_on_Si": 0.42, "share_of_its_oxygens_on_Hf": 0.75}}, "Si_O_Si_bridges": 41, "oxygens_on_one_Si": 14, "O_O_bonds": 0}, "structure_from_the_learned_potentials": {"cell_angstrom": [10.5, 10.5, 28.0], "elements": "Si O O Si Si O O O O Si O O O Si O Si O Si O O O O Si O Si Si Si Si O O Si O O O Si Si Si Si O O O O Si O O O Si O O O O O O O O Si O O O O O O O O O Si O Si O Si O Si O O O Hf O O Hf O Hf Hf Hf O O Hf Hf O Hf O O O Hf O Hf O O O O O Hf Hf O O Hf O Hf O O O O O O Hf Hf O O Hf O O O O O Hf O Hf O O O Hf O Hf O O O Hf Hf O O Hf O O O O O Be Be Be Be O Be Be O Be O O Be O O O", "tags": "0111101011101010110111000111001100110100100001010011111111011110001000012122112121212112222112111121222122111121111221221211222222122112121121211111111111111111", "positions_angstrom": [[6.169, 8.598, 8.593], [8.745, 0.488, 12.83], [9.832, 3.202, 9.808], [7.997, 0.851, 11.346], [5.746, 9.73, 12.53], [3.147, 6.063, 6.834], [9.06, 7.078, 16.064], [7.966, 6.501, 6.091], [5.169, 8.186, 9.761], [7.64, 6.218, 11.785], [7.493, 2.343, 11.338], [3.481, 0.656, 8.254], [3.535, 9.85, 15.151], [1.668, 5.991, 7.524], [3.802, 6.499, 11.193], [1.436, 3.488, 6.225], [5.728, 8.129, 12.24], [2.994, 9.643, 13.641], [7.749, 8.847, 8.785], [6.133, 5.304, 15.525], [4.88, 1.463, 10.234], [10.409, 8.384, 9.728], [9.06, 3.06, 6.571], [9.16, 4.525, 7.215], [2.323, 1.757, 8.441], [9.958, 4.298, 10.979], [3.8, 5.237, 12.22], [0.835, 7.09, 10.14], [2.502, 4.258, 5.212], [5.231, 5.897, 5.434], [8.878, 7.91, 9.486], [0.067, 5.697, 10.49], [0.892, 1.212, 8.963], [1.892, 6.64, 9.004], [5.214, 7.22, 11.012], [5.916, 6.311, 14.314], [6.396, 6.218, 6.578], [1.585, 6.998, 12.979], [6.425, 4.864, 7.515], [9.197, 1.808, 7.604], [8.265, 0.739, 15.468], [5.918, 7.503, 7.434], [6.14, 3.351, 6.938], [2.119, 2.193, 6.889], [5.834, 2.175, 8.008], [2.877, 2.92, 9.422], [3.899, 4.96, 5.861], [2.258, 5.452, 12.847], [10.445, 3.09, 5.63], [4.702, 3.563, 6.189], [3.792, 8.416, 17.02], [4.134, 10.031, 12.559], [0.17, 3.754, 12.291], [8.42, 4.758, 11.587], [4.208, 3.898, 11.454], [3.721, 2.503, 10.76], [1.447, 7.629, 11.516], [9.038, 0.688, 10.087], [7.493, 2.953, 6.056], [2.051, 2.626, 14.384], [8.417, 7.401, 10.987], [6.736, 10.3, 11.343], [1.121, 0.501, 15.859], [9.209, 6.753, 8.422], [0.376, 6.528, 6.604], [5.028, 0.92, 8.672], [7.579, 3.292, 13.774], [9.854, 1.72, 9.086], [5.696, 10.062, 8.172], [9.309, 6.097, 6.974], [1.32, 4.409, 7.585], [9.256, 5.572, 16.631], [7.406, 10.067, 20.97], [6.292, 6.013, 10.908], [2.152, 2.332, 22.736], [5.656, 3.703, 21.261], [10.465, 5.685, 17.745], [9.769, 9.09, 14.827], [3.908, 6.287, 22.363], [2.234, 8.79, 19.124], [2.155, 3.702, 21.263], [10.382, 0.344, 14.186], [9.155, 8.953, 21.263], [7.164, 1.094, 18.465], [5.658, 5.142, 22.787], [6.342, 0.606, 16.883], [0.641, 7.461, 18.68], [7.404, 7.541, 20.779], [0.408, 6.288, 22.363], [0.403, 7.54, 20.779], [9.155, 7.583, 22.736], [5.773, 8.689, 19.163], [2.426, 9.988, 17.194], [5.657, 10.392, 22.786], [2.03, 4.684, 17.334], [2.524, 8.082, 13.707], [0.733, 8.67, 17.102], [9.092, 3.041, 19.162], [2.152, 7.582, 22.738], [6.476, 2.554, 16.309], [2.155, 8.952, 21.265], [7.407, 6.288, 22.363], [3.9, 7.54, 20.78], [0.865, 3.002, 16.912], [0.406, 1.039, 22.361], [0.405, 10.066, 20.973], [8.292, 3.002, 15.465], [1.87, 5.256, 15.502], [7.287, 9.251, 17.136], [9.843, 0.561, 17.947], [0.402, 2.29, 20.777], [9.65, 4.658, 15.316], [2.125, 0.964, 18.536], [5.887, 4.419, 17.276], [9.29, 9.483, 16.949], [9.155, 10.391, 22.787], [3.899, 2.29, 20.777], [0.805, 4.246, 14.156], [0.407, 4.817, 20.974], [2.156, 10.391, 22.787], [3.844, 3.734, 17.183], [5.653, 2.333, 22.732], [2.1, 3.464, 19.152], [4.165, 7.466, 18.72], [2.158, 5.14, 22.788], [3.906, 1.039, 22.361], [9.153, 2.333, 22.732], [3.906, 4.816, 20.973], [5.653, 7.583, 22.735], [9.156, 3.704, 21.261], [5.328, 6.032, 18.225], [7.406, 1.04, 22.36], [3.905, 10.066, 20.973], [1.705, 0.128, 13.298], [8.037, 4.604, 17.121], [5.655, 8.954, 21.262], [3.819, 2.293, 18.656], [7.401, 2.292, 20.776], [5.598, 3.312, 19.088], [0.336, 2.076, 18.669], [9.157, 5.142, 22.787], [9.068, 8.466, 18.824], [7.406, 4.819, 20.971], [2.349, 6.306, 18.501], [7.328, 6.402, 13.367], [7.689, 0.346, 14.061], [1.122, 2.079, 15.653], [9.828, 7.523, 14.778], [2.281, 1.71, 13.172], [2.753, 1.856, 11.813], [7.765, 2.21, 19.269], [7.25, 8.65, 18.61], [4.843, 5.52, 13.372], [4.342, 8.507, 15.594], [5.329, 7.698, 14.841], [6.339, 10.259, 13.93], [7.689, 3.433, 12.303], [4.388, 0.712, 17.451], [0.208, 6.684, 13.763], [10.169, 2.301, 14.703]]}, "structure_after_r2SCAN": {"cell_angstrom": [10.5, 10.5, 28.0], "elements": "Si O O Si Si O O O O Si O O O Si O Si O Si O O O O Si O Si Si Si Si O O Si O O O Si Si Si Si O O O O Si O O O Si O O O O O O O O Si O O O O O O O O O Si O Si O Si O Si O O O Hf O O Hf O Hf Hf Hf O O Hf Hf O Hf O O O Hf O Hf O O O O O Hf Hf O O Hf O Hf O O O O O O Hf Hf O O Hf O O O O O Hf O Hf O O O Hf O Hf O O O Hf Hf O O Hf O O O O O Be Be Be Be O Be Be O Be O O Be O O O", "tags": "0111101011101010110111000111001100110100100001010011111111011110001000012122112121212112222112111121222122111121111221221211222222122112121121211111111111111111", "positions_angstrom": [[6.169, 8.598, 8.593], [9.059, 0.278, 12.854], [9.88, 3.17, 9.838], [8.21, 0.731, 11.446], [6.033, 9.578, 12.642], [3.147, 6.063, 6.834], [9.537, 6.779, 16.239], [7.966, 6.501, 6.091], [5.27, 8.12, 9.817], [7.772, 6.089, 11.794], [7.666, 2.204, 11.539], [3.481, 0.656, 8.254], [3.836, 9.51, 15.247], [1.668, 5.991, 7.524], [3.982, 6.397, 11.293], [1.436, 3.488, 6.225], [5.932, 7.996, 12.291], [3.302, 9.403, 13.725], [7.749, 8.847, 8.785], [6.467, 4.991, 15.588], [4.943, 1.388, 10.24], [10.426, 8.334, 9.804], [9.06, 3.06, 6.571], [9.16, 4.525, 7.215], [2.323, 1.757, 8.441], [10.098, 4.217, 11.043], [4.05, 5.091, 12.264], [0.863, 7.036, 10.186], [2.502, 4.258, 5.212], [5.231, 5.897, 5.434], [8.887, 7.896, 9.502], [0.131, 5.623, 10.496], [0.892, 1.212, 8.963], [1.892, 6.64, 9.004], [5.379, 7.133, 11.052], [6.198, 6.011, 14.398], [6.396, 6.218, 6.578], [1.833, 6.798, 12.997], [6.425, 4.864, 7.515], [9.197, 1.808, 7.604], [8.718, 0.47, 15.484], [5.918, 7.503, 7.434], [6.14, 3.351, 6.938], [2.119, 2.193, 6.889], [5.834, 2.175, 8.008], [2.921, 2.88, 9.448], [3.899, 4.96, 5.861], [2.509, 5.26, 12.875], [10.445, 3.09, 5.63], [4.702, 3.563, 6.189], [4.282, 8.129, 17.142], [4.44, 9.954, 12.712], [0.352, 3.686, 12.34], [8.563, 4.64, 11.635], [4.37, 3.766, 11.448], [3.78, 2.416, 10.768], [1.529, 7.476, 11.575], [9.098, 0.64, 10.073], [7.493, 2.953, 6.056], [2.451, 2.345, 14.43], [8.468, 7.322, 10.994], [6.95, 10.183, 11.432], [1.485, 0.186, 15.927], [9.209, 6.753, 8.422], [0.376, 6.528, 6.604], [5.028, 0.92, 8.672], [8.025, 3.159, 13.917], [9.854, 1.72, 9.086], [5.696, 10.062, 8.172], [9.309, 6.097, 6.974], [1.32, 4.409, 7.585], [9.74, 5.265, 16.777], [7.983, 9.61, 21.092], [6.419, 5.89, 10.919], [2.729, 1.874, 22.858], [6.233, 3.245, 21.382], [10.96, 5.323, 17.871], [10.166, 8.794, 14.932], [4.485, 5.829, 22.485], [2.764, 8.387, 19.251], [2.733, 3.244, 21.385], [10.702, 0.076, 14.299], [9.732, 8.496, 21.385], [7.701, 0.744, 18.55], [6.236, 4.684, 22.909], [6.872, 0.275, 16.97], [1.188, 7.065, 18.801], [7.981, 7.084, 20.901], [0.985, 5.831, 22.485], [0.98, 7.083, 20.901], [9.733, 7.125, 22.858], [6.336, 8.276, 19.274], [2.868, 9.639, 17.279], [6.235, 9.934, 22.908], [2.558, 4.297, 17.398], [2.865, 7.843, 13.655], [1.268, 8.28, 17.2], [9.644, 2.65, 19.27], [2.73, 7.124, 22.86], [6.968, 2.229, 16.412], [2.732, 8.495, 21.386], [7.985, 5.83, 22.484], [4.478, 7.083, 20.902], [1.353, 2.642, 17.022], [0.983, 0.581, 22.483], [0.983, 9.608, 21.095], [8.751, 2.741, 15.561], [2.324, 4.896, 15.576], [7.826, 8.923, 17.246], [10.396, 0.162, 18.097], [0.979, 1.832, 20.899], [10.128, 4.381, 15.45], [2.665, 0.585, 18.63], [6.347, 4.075, 17.358], [9.832, 9.091, 17.09], [9.733, 9.934, 22.908], [4.476, 1.832, 20.899], [1.205, 3.982, 14.202], [0.985, 4.36, 21.096], [2.734, 9.933, 22.909], [4.35, 3.333, 17.259], [6.23, 1.875, 22.854], [2.653, 3.075, 19.255], [4.678, 7.137, 18.825], [2.736, 4.682, 22.91], [4.483, 0.581, 22.483], [9.73, 1.875, 22.854], [4.483, 4.359, 21.095], [6.231, 7.125, 22.857], [9.733, 3.246, 21.383], [5.772, 5.668, 18.31], [7.984, 0.582, 22.481], [4.482, 9.608, 21.095], [2.025, -0.12, 13.368], [8.484, 4.318, 17.218], [6.232, 8.496, 21.384], [4.369, 1.913, 18.762], [7.978, 1.835, 20.898], [6.128, 2.947, 19.182], [0.881, 1.7, 18.783], [9.734, 4.684, 22.908], [9.601, 8.063, 18.938], [7.984, 4.361, 21.093], [2.876, 5.931, 18.547], [7.536, 6.208, 13.391], [8.065, 0.089, 14.114], [1.542, 1.777, 15.715], [10.206, 7.241, 14.913], [2.59, 1.437, 13.209], [2.817, 1.741, 11.806], [8.324, 1.813, 19.386], [7.797, 8.287, 18.7], [5.101, 5.268, 13.432], [4.705, 8.216, 15.687], [5.656, 7.413, 14.912], [6.698, 10.016, 14.04], [7.957, 3.315, 12.451], [4.932, 0.369, 17.533], [0.541, 6.436, 13.882], [10.601, 2.052, 14.777]]}, "run_times": ["melt and quench of 2 cells with the learned potential PET-MAD, 64 runs (160 atoms): 2,552 to 5,423 s each on 4 vCPUs (AMD EPYC, Intel Xeon).", "r²SCAN relaxation, 127 runs (160 atoms): 100 to 763 s each on 16 vCPUs (AMD EPYC, Intel Xeon).", "HSE06 single point, 4 runs (160 atoms): 381 to 795 s each on 16 vCPUs (AMD EPYC, Intel Xeon)."]}